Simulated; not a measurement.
{"formula": "BaAgSeF", "space_group": "P4/nmm", "property": "point defect", "of": {"defect": "interstitial F"}, "method": {"name": "r²SCAN supercell at one k-point, searched from several starting structures in PBEsol, corrected for its size, and set against HSE06's band edges", "program": "VASP 6.6.1, with our DFT code for the band edges and the permittivity, and pydefect 0.10.1 for the correction"}, "notes": ["Charges from +1 to −1 were calculated, in a supercell of 48 atoms whose images lie 9.7 Å apart. There, at one mean-value k-point, away from Γ, VASP relaxed ten defect structures with PBEsol, and then, with r²SCAN, the best at each charge that the defect held. A relaxation stops, often at its first step in the second functional, once it is predicted to gain under 4 meV more in the first or 8 meV in the second, and that gain is counted. One that runs out of steps may have up to 50 meV left. The size correction (after Kumagai and Oba) uses a static permittivity of 12.7 to 14.8 by axis.", "F₂ is taken as no richer than at 1000 K and 1 bar, and all else is at 0 K.", "The remaining notes are on the crystal's structure and ground state.", "r²SCAN puts Cu's and Ag's filled d levels too high, so such a compound's gap is typically 0.6 to 1.1 eV too narrow, and can close."], "caution": "Some of these results are doubtful; see the notes after them.", "structure": {"origin_choice": 2, "cell": {"a": 4.354, "c": 9.489}, "sites": [["Ag", "2a", 0.75, 0.25, 0], ["Ba", "2c", 0.25, 0.25, 0.3411], ["Se", "2c", 0.25, 0.25, 0.8185], ["F", "2b", 0.75, 0.25, 0.5]], "relaxed_in": "r²SCAN", "starting_structure": "a calculated one from the Materials Project"}, "values": {"host_band_gap_eV": 2.27, "stable_charges": [0, -1], "transition_levels": [{"charges": "0/-1", "above_valence_band_eV": 1.19, "below_conduction_band_eV": 1.08}], "formation_energy_with_fermi_level_at_valence_band_top_eV": {"+1": 2.2, "0": 1.52, "-1": 2.71}, "formation_energy_with_fermi_level_in_mid_gap_eV": 1.52, "growth_for_these_energies": {"favours_the_defect": "most", "chemical_potentials_from_elements_at_0_K_eV": {"F": -3.65}, "in_equilibrium_with": ["solid BaF₂ from the Materials Project", "solid AgSe₂ (structure by analogy)", "solid Ag₂Se from the Materials Project"]}, "opposite_growth": {"chemical_potentials_from_elements_at_0_K_eV": {"F": -4.34}, "in_equilibrium_with": ["elemental Ag", "solid BaSe from the Materials Project"], "adds_to_formation_energy_eV": 0.7}, "unpaired_electrons": {"0": 1, "-1": 0}}, "ground_state": {"method": "r²SCAN", "program": "our DFT code", "energy_above_hull_meV_per_atom": 0, "magnetic_order": "none"}, "notes_on_the_results": {"notes": ["Aligned by the mean electrostatic potential, HSE06's valence-band top lies 0.39 eV below r²SCAN's, and its conduction-band bottom 0.17 eV above r²SCAN's, whose gap is 1.71 eV with the supercell's settings. Unless it is said below, a deep level stays put while those edges move, so its depth changes by that edge's shift.", "At a charge of −1, it has 1 Ag at 2.37 Å, 2 Ba at 2.42 Å, 1 F at 2.68 Å and 2 Se at 2.77 Å. At a charge of 0, with one unpaired electron and 45% of the atoms' spin on one Se, it has 4 F at 2.49 to 2.90 Å, 1 Se at 2.58 Å and 3 Ba at 2.68 to 2.74 Å, and one Se atom has moved 0.7 Å away from it.", "From its element at 0 K, whatever else that would form, it costs 3.65 eV less.", "At a charge of −1 the defect can capture a hole from the valence-band top, which frees 1.19 eV. Its luminescence isn't settled, since with the atoms held the charge of 0 didn't stay on the defect, so these numbers are only for information. The atoms then rearrange, by 14.0 amu^½ Å in mass-weighted distance, and give 0.79 eV to phonons, so the emission peaks at 0.40 eV. Of that relaxation, 0.18 eV is the correction for the cell's size, mostly for the ions' polarisation beyond it. The motion and its forces are only those within the cell. An atom moves by 1.5 Å or more, so that distance is too long if a like site lies nearer. By the forces that set off that motion, the phonons' mean energy is 8 meV, and so the Huang–Rhys factor is 98. That makes the band 0.19 eV wide at half its height in the cold, and 0.48 eV at 300 K. The two states' parabolas cross 0.05 eV up, which is the classical barrier to capture without light. Any error in HSE06's gap passes into these energies.", "At a charge of +1, where it isn't stable, the last carriers may be the band's own, which only so small a cell holds near the defect. Each charge's spin was chosen at a k-point that splits degenerate levels, and in PBEsol unless another came close there, so a higher one may be the true one. Only its likeliest places were calculated, so a lower one may have been missed. Only the nearest neighbours are listed, so longer bonds may be left out."], "on_the_method": {"known_error": "This sort of defect wasn't checked systematically, but donors' levels deeper than 0.1 eV were 0.4 eV from measured ones on average, and anion vacancies' 0.6 eV; formation energies were 0.5 eV off for Schottky and Frenkel pairs, nearly all in halides, and a like calculation of neutral oxygen vacancies was 0.8 eV off."}}, "run_times": {"this_property": ["Our DFT code, r²SCAN single point (8 atoms, 64 k-points): 11 s on 4 vCPUs (AMD EPYC).", "Our DFT code, HSE06 single point (8 atoms, 64 k-points): 13 s on 16 vCPUs (AMD EPYC).", "Our DFT code, r²SCAN single point with band energies (8 atoms, 147 k-points, bands at 4 k-points): 11 s on 4 vCPUs (AMD EPYC).", "Our DFT code, r²SCAN DFPT Γ-point phonons, permittivity and Born charges with their ground state (8 atoms, 72 k-points, further k-points of its own for the field's response): 31 s on 16 vCPUs (AMD EPYC).", "pydefect, finite-size charge corrections, 21 runs: 2 to 7 s each on 4 vCPUs, summing to 65 s.", "Its runs, timed or not, include those on the perfect crystal, and any on an element, but not those behind its hull of competing phases."]}}